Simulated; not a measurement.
{"formula": "NdNi4Cd", "space_group": "F-43m", "property": "optical response and colour of a metal", "method": {"name": "r²SCAN", "program": "our DFT code", "known_error": "In our tests on 21 metals, its reflectance near 633 nm missed the measured one by 4 percentage points in the median, but by 19 to 28 in copper, TiN and AuAl₂, and in an earlier test by 38 in VN."}, "notes": ["The spectrum is that of independent particles, without local fields or spin–orbit coupling. The free electrons' damping isn't calculated, but taken as 0.1 eV. The transitions between bands are smeared by 0.1 eV, and their lifetimes, which would smooth peaks and dips, are left out.", "A reflectance is a flat surface's at normal incidence, and the colour is that of its mirror reflection in daylight. They and ε are means over polarisations. The film is free-standing and has that mean ε, and the sunlight is AM1.5G. The sphere is far smaller than the wavelength, and a value for a range is a mean over photon energy.", "These are the figures of the magnetic order that is given, and can change much with that order. The plasma energy and colour can be far off if the moments are false. The 4f electrons of Nd are held in the core, so every transition from or to them is missing.", "The lowest plasmon is taken as the first energy at which ε₁ rises through zero with an ε₂ under 2, or under 5 if that zero is sharp. The strongest peak of energy loss can lie far higher. Over 8 eV ε₁ often grazes zero, so the plasmon can be many eV wide, and another zero could have counted. Its energy hasn't been tested against measurement.", "The remaining notes are on the crystal's structure and ground state.", "Nd is calculated as trivalent, with its 4f electrons held in the core, so their moment and levels are left out. Its PAW file is pslibrary's, regenerated with an added f projector that was set by agreement with VASP."], "caution": "The crystal's structure or ground state is in some doubt; see the notes after the results.", "values": {"unscreened_plasma_energy_of_free_electrons_eV": 3.17, "lowest_plasmon_eV": 11.51, "interband_onset_eV": null, "reflectance_percent": {"450 nm": 46, "550 nm": 59, "633 nm": 65, "650 nm": 65}, "permittivity_at_633_nm": {"ε1": -9.9, "ε2": 21}, "interband_ε2": {"0.5 eV": 59, "0.75 eV": 58, "1 eV": 55, "1.25 eV": 38, "1.5 eV": 34, "2 eV": 20, "3 eV": 10, "5 eV": 9.2}, "plasmonic_quality_−ε1/ε2_at_633_nm": 0.47, "colour_CIELAB": {"L*": 81, "a*": 0, "b*": 13, "C*": 13}, "sunlight_absorbed_by_an_opaque_piece_percent": 39, "daylight_through_a_10_nm_film_percent": 28, "absorption_of_a_small_sphere_in_water_um2_per_um3": {"400 to 700 nm": 20, "700 to 1350 nm": 4.0}, "mean_interband_ε2_from_800_to_2500_nm": 49}, "structure": {"cell": {"a": 7.064}, "sites": [["Nd", "4a", 0, 0, 0], ["Ni", "16e", 0.6233, 0.6233, 0.6233], ["Cd", "4c", 0.25, 0.25, 0.25]], "relaxed_in": "r²SCAN", "starting_structure": "a calculated one from the Materials Project"}, "ground_state": {"method": "r²SCAN", "program": "our DFT code", "energy_above_hull_meV_per_atom": 0, "magnetic_order_without_4f_moments": "ferromagnetic"}, "notes_on_the_results": {"notes": ["The mean ε₁ first rises through zero at 0.40 eV, but with an ε₂ of 71 that is too damped to count as a plasmon. The lowest zero that is sharp, or has little loss, is the plasmon at 11.51 eV.", "The mean ε₂ of the transitions between bands is already over 1 at 0.3 eV, the lowest energy that is looked at, so no onset is given. A clear window, in which it stays under 1 just above the plasmon, is looked for only where the plasmon lies under 5 eV.", "The absorption of a small sphere of it in water has no strong, clear peak between 0.5 and 5 eV, but rises to 52 μm² per μm³ by 5 eV. The sphere's plasmon needs ε₁ near −3.5 and a small ε₂.", "The remaining notes are on the crystal's structure and ground state.", "DFT often gives a metal weak moments, outside its 4f shells, that the real one lacks, so this one's may not be real."]}, "run_times": {"this_property": ["Our DFT code, r²SCAN single point with independent-particle optics (6 atoms, 1,024 k-points, 53 empty bands, spin-polarised): 5.3 min on 4 vCPUs (AMD EPYC)."]}}